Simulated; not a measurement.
{"formula": "PuS2I2", "space_group": "C2/m", "property": "effective masses", "method": {"name": "r²SCAN+rVV10 without spin–orbit coupling or phonons, as the bare bands' conductivity masses, averaged over each edge's carriers at 300 K", "program": "The DFT code and BoltzTraP2 26.3.1"}, "notes": ["The layers lie in the ab plane.", "A carrier's mass is the harmonic mean over directions.", "The distance to the next band is the least at one k-point, among the states within 0.1 eV of the edge.", "The moments are held in their order, which a real crystal may have lost at 300 K. Another order, even of nearly the same energy, can halve or double a heavy mass.", "Values are capped at 50 mₑ. A heavier mass is only rough, and the interpolation's noise can make it far too light.", "In reality an actinide's 5f bands are much changed by spin–orbit coupling and by correlation, which are left out, so the figures for any edge that is made of them are only a rough guide.", "The remaining notes are on the crystal's structure and ground state.", "A partly filled 5f shell has several states in r²SCAN, and a calculation can end in one that is up to 0.1 eV per atom above the lowest, with another gap and another ranking of the magnetic orders.", "r²SCAN puts the filled 5f levels of plutonium too high and the empty ones too low, so the real gap may be much wider than r²SCAN's, as it was by 1.5 to 2 eV in our tests of three dioxides.", "r²SCAN+rVV10 can choose the wrong magnetic order, or give one to a crystal that really has none."], "caution": "Some of these results are doubtful; see the notes after them.", "values": {"electron_mass_mₑ": 41, "electron_masses_by_direction_mₑ": {"along a": 19, "along b": "over 50", "normal to the ab plane": "over 50"}, "electron_mass_within_layers_mₑ": 28, "electron_density_of_states_mass_mₑ": 14, "effective_density_of_conduction_states_at_300_K_per_cm3": 1.4e+21, "distance_to_the_next_conduction_band_of_its_spin_eV": 0.0, "hole_mass_mₑ": 6.6, "hole_masses_by_direction_mₑ": {"normal to the ab plane": 3.8, "along a": 9.7, "along b": 12}, "hole_mass_within_layers_mₑ": 11, "hole_density_of_states_mass_mₑ": 9.9, "effective_density_of_valence_states_at_300_K_per_cm3": 7.9e+20, "distance_to_the_next_valence_band_of_its_spin_eV": 0.0}, "structure": {"cell": {"a": 7.628, "b": 12.81, "c": 7.48, "beta": 110.29}, "sites": [["Pu", "4g", 0, 0.1444, 0], ["S", "4i", 0.1087, 0, 0.2897], ["S", "4i", 0.2837, 0, 0.1358], ["I", "8j", 0.2472, 0.1842, 0.7482]], "relaxed_in": "r²SCAN+rVV10", "starting_structure": "a calculated one from the Alexandria database"}, "ground_state": {"method": "r²SCAN+rVV10", "program": "dft", "energy_above_hull_meV_per_atom": 0, "magnetic_order": "antiferromagnetic", "kind_of_order_is_decided_in_this_method": false}, "notes_on_the_results": {"notes": ["Electrons: 18.7 mₑ along a, 52 along b and 4800 normal to the ab plane, with a harmonic mean of 41.1. Within the layers the mass runs from 18.7 mₑ along a to 52 along b, with a harmonic mean of 27.5, or 27.2 with the heavier counted as 50. Their density-of-states mass, with all bands and valleys, is 14.3 mₑ. At the edge's own wavevector, the next band of its spin lies 0.14 eV higher. Among the states within 0.1 eV of the edge, that vertical distance falls to zero.", "The gap of these bands, 0.69 eV, is well under HSE06's, 1.34, so their edges may be other states than the real ones, or have other shapes.", "The magnetic cell is twice as large as the crystal's primitive cell. That folds the bands, so the next band can be the same one, brought from another wavevector.", "The remaining notes are on the crystal's structure and ground state.", "The ground state's moments on plutonium are the spins alone, without the orbital moments that spin–orbit coupling brings. The real moments on plutonium, and their order, may be quite different, or they may vanish.", "The magnetic order is undecided, since the lowest states are too close to rank with confidence.", "The gap depends on the order: in r²SCAN+rVV10 and on the same k-points, another state, with a net moment of 4.0 μB per formula unit, has a gap that is 0.06 eV narrower."], "on_the_method": {"known_error": "We have no test on magnets or on bands as narrow as its electrons' and holes', whose masses depend strongly on the functional, and whose real carriers often hop as small polarons."}}, "run_times": {"this_property": ["r²SCAN+rVV10 single point with band energies, 5 runs (20 atoms, 60 k-points, spin-polarised): from 2.1 min (bands at 128 k-points) to 3.8 min (bands at 239 k-points) on 16 vCPUs, summing to 17 min.", "BoltzTraP2, band interpolation and Boltzmann transport (20 atoms, 24 bands, 369 irreducible k-points): 7 s on 4 vCPUs (AMD EPYC).", "Together these used 4.6 vCPU-hours."]}}